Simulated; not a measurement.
{"formula": "BiCdO2Cl", "space_group": "P2_1/m", "property": "relaxed structure and ground state", "method": {"name": "revPBE+D3", "program": "dft", "in_general": "The crystal is relaxed with density functional theory in a plane-wave PAW code, using revPBE+D3, with spin. That is revPBE, a GGA functional, with the D3(BJ) correction for dispersion forces. DFT starts from a learned potential's guess (PET-MAD or PET-OMat) where that lies near the starting structure, and from the starting structure too where the guess goes far. A few collinear magnetic orders are tried wherever a moment survives, and the relaxation keeps the starting symmetry unless such an order lowers it. All this is at 0 K, for perfectly ordered crystals, without zero-point energy, spin–orbit coupling or a Hubbard U.", "caveats": ["Spin–orbit coupling, which is left out, may narrow this gap. In our tests on 266 insulators with bismuth, pooled over methods from PBE and r²SCAN to hybrids and G₀W₀, it took 0.45 eV off the gap in the median, and up to 1.7."]}, "values": {"volume_Å3_per_atom": 18.92, "density_g_per_cm3": 6.83, "formation_energy_eV_per_atom": -1.218, "band_gap_eV": 3.06, "least_direct_gap_eV": 3.14, "magnetic_order": "none"}, "structure": {"cell": {"a": 6.056, "b": 4.19, "c": 7.61, "beta": 101.49}, "sites": [["Bi", "2e", 0.1949, 0.25, 0.4063], ["Cd", "2e", 0.1628, 0.25, 0.9077], ["O", "2e", 0.9512, 0.25, 0.5898], ["O", "2e", 0.9861, 0.25, 0.1459], ["Cl", "2e", 0.5406, 0.25, 0.8113]], "relaxed_in": "revPBE+D3", "starting_structure": "a measured one from the Crystallography Open Database", "before_relaxation": {"space_group": "P2_1/m", "cell": {"a": 6.059, "b": 4.14, "c": 7.588, "beta": 101.53}, "sites": [["Bi", "2e", 0.1899, 0.25, 0.4046], ["Cd", "2e", 0.1637, 0.25, 0.9092], ["O", "2e", 0.945, 0.25, 0.6], ["O", "2e", 0.987, 0.25, 0.136], ["Cl", "2e", 0.536, 0.25, 0.8182]]}}, "measured": ["Measured at 293 K: a = 6.059 Å, b = 4.140 Å, c = 7.588 Å and β = 101.53° (Kirik et al., Acta Crystallographica C, 2001; COD 2012362). The relaxed volume is 1.5% larger. In the measured cell, the relaxed fractional coordinates put every atom within 0.10 Å of its measured place."], "notes_on_the_results": {"notes": ["Relaxed BiCdO₂Cl: space group P2_1/m, 10 atoms in the primitive cell, 18.92 Å³ per atom, 6.83 g/cm³", "Neighbours: Bi has 4 O (1 at 2.13, 1 at 2.22 and 2 at 2.28 Å) and 3 Cl (2 at 3.28 and 1 at 3.36 Å). Cd has 4 O (3 at 2.28 and 1 at 2.50 Å) and 3 Cl (1 at 2.54 and 2 at 3.26 Å) [1 more Cl at 3.69 Å]. O1 has 3 Bi (1 at 2.22 and 2 at 2.28 Å) and 1 Cd at 2.50 Å. O2 has 1 Bi at 2.13 Å and 3 Cd at 2.28 Å. Cl has 3 Cd (1 at 2.54 and 2 at 3.26 Å) and 3 Bi (2 at 3.28 and 1 at 3.36 Å). The shortest Cd–Cd distance is 3.37 Å, Bi–Cd 3.57 Å and Bi–Bi 3.65 Å.", "The strongest bonds, judged by their lengths, form layers, and the shortest contact between those is Cd–Cl at 3.26 Å. The longer bonds between the layers would make it count as three-dimensional if all were about 0.1 Å shorter, so calling it layered says little about how firmly the layers hold.", "Formation energy: −1.218 eV per atom, from rhombohedral Bi (space group R-3m), hcp Cd (space group P6_3/mmc), O₂ molecules and Cl₂ molecules.", "Magnetism: no moments survive from a start with parallel spins.", "Band gap (revPBE+D3): 3.06 eV, indirect, from a point near k = (0.22, 0, 0.25) to the zone-boundary point k = (0, 0, 0.5). At their nearest, the two edges' k-points lie 0.28 Å⁻¹ apart. The least direct gap is 3.14 eV, at the zone-boundary point k = (0, 0, 0.5). Spin–orbit coupling, which is left out, may narrow this gap. In our tests on 266 insulators with bismuth, pooled over methods from PBE and r²SCAN to hybrids and G₀W₀, it took 0.45 eV off the gap in the median, and up to 1.7. Here k is in the reciprocal axes of the conventional cell."]}, "run_times": {"this_calculation": ["revPBE+D3 single point (10 atoms, 48 k-points, spin-polarised): 8 s on 4 vCPUs (Intel Xeon).", "revPBE+D3 relaxation (10 atoms, 48 k-points, 8 steps): 21 s on 4 vCPUs (Intel Xeon).", "revPBE+D3 relaxation (10 atoms, 200 k-points, 2 steps): 6 s on 16 vCPUs (AMD EPYC).", "revPBE+D3 single point with band energies, 3 runs (10 atoms, 48 k-points): from 9 s (bands at 62 k-points) to 13 s (bands at 121 k-points) on 4 vCPUs (Intel Xeon), summing to 32 s.", "s-dftd3, D3 dispersion energies at several volumes (10 atoms): 1 s on 4 vCPUs (Intel Xeon).", "Together these used 5.7 vCPU-minutes."]}}